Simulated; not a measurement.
{"material": "amorphous SiO₂/largely crystalline HfO₂ with an oxide layer of 75% Te and 25% Sr", "family": "dipole layers between amorphous silica and largely crystalline hafnia", "design": {"dopant": "Sr", "codopant": "Te", "share": 75}, "added_cations_1e14_per_cm2": {"Sr": 1.81, "Te": 5.44}, "method": "Learned potentials made this structure. NEP89 quenched the two films, and PET-MAD relaxed them, and then, with every mass set to 25 u, melted the middle of the stack at 5000 K, held it at 3200 K for 4.5 ps, cooled it to 1400 K in 9 ps and then to 100 K, and relaxed it. r²SCAN at 500 eV (PAW, Γ point, dipole correction) then relaxed it for up to 12 steps, towards 0.12 eV/Å. Atoms tagged 0 stayed where the potentials put them, and those tagged 2 moved as one body. The undoped stacks' and crystalline oxides' values were calculated beforehand in the DFT code, with the same PAW files. A threshold shift is the vacuum step of a blank, which is the same stack with a layer of HfO₂, less this stack's.", "check_against_measurements": "This method missed its check: for six elements, differences between mean shifts were 0.32 V off, where 0.25 was allowed and predicting no change gives 0.44. That supports a large change's direction, and not its size. The other quantities are unchecked. Measured with Sr alone, in other stacks: the most negative of five caps of unknown dose (Kirsch et al., Applied Physics Letters, 2008), whose shifts were 0.25 to 0.6 V in size (Sivasubramani et al., VLSI Symposium 2007). No measured shift was compared for Te.", "limits": "There is no silicon channel, gate metal or fixed charge, and the layer was put at the interface by hand. The potentials have no explicit long-range electrostatics. PET-MAD's energies favour large dipoles more than r²SCAN's do, so it probably exaggerates differences between layers. The slab's free faces can set its gap. The melt's height is fixed by an assumed volume for each oxide, which the added thickness mostly repeats.", "note": "This is one small glass. Its step scatters from glass to glass by 0.6 to 1.2 V, depending on the layer, so only the mean of many is a prediction. A state's shares are as the DFT code divides it among the atoms, and another division would give other shares.", "zero_of_the_shifts": "The blank only adds HfO₂ to HfO₂, which should shift nothing, yet its vacuum step lies 0.26 ± 0.05 V from that of the stack with no layer, for an unknown cause. So the zero of these shifts is unsure by about that much, and those from the blank were mostly more negative than the measured ones.", "threshold_shift_of_all_cells_V": {"mean": -0.873, "standard_error": 0.079, "cells": 127, "mean_from_the_stack_with_no_layer": -0.61}, "r2SCAN": {"vacuum_step_hafnia_less_silica_eV": -1.835, "slab_gap_eV": 3.157, "highest_filled_state_shares": {"O": 0.73, "Si": 0.02, "Hf": 0.01, "Sr": 0.0, "Te": 0.24}, "lowest_empty_state_shares": {"O": 0.45, "Si": 0.02, "Hf": 0.0, "Sr": 0.0, "Te": 0.52}, "threshold_shift_V": 0.227, "largest_force_left_eV_per_angstrom": 0.445, "dopants": {"Sr": {"effective_coordination_number": 5.62, "oxygen_bond_angstrom": 2.554, "share_of_its_oxygens_on_Si": 0.5, "share_of_its_oxygens_on_Hf": 0.58}, "Te": {"effective_coordination_number": 3.36, "oxygen_bond_angstrom": 1.93, "share_of_its_oxygens_on_Si": 0.53, "share_of_its_oxygens_on_Hf": 0.18}}, "Si_O_Si_bridges": 40, "oxygens_on_one_Si": 17, "O_O_bonds": 0}, "structure_from_the_learned_potentials": {"cell_angstrom": [10.5, 10.5, 30.0], "elements": "O O O Si O Si O Si O O O Si Si O Si O Si O O Si O O O Si Si O O O Si Si O Si O Si O Si O Si O Si O O Si O Si O O O O Si O O O O O O O O O O Si O Si O Si O O O O O Si O Hf Hf O Hf O O O O O O Hf O Hf Hf O Hf O Hf O O O O O Hf Hf Hf O O Hf O Hf O O O O Hf Hf O O O Hf O O O Hf O O Hf O O O Hf O O O O O O Hf O Hf O O O Hf O O Hf O O Hf O O Sr O O Te Te O O O O Te O O Te Te O O Te O O Sr O", "tags": "1110100110100011111010010000001110010101011001001011010100111100100011102221121221221211112211121112121211212121221211222122212121112122121212211111111111111111111111", "positions_angstrom": [[2.678, 5.689, 10.103], [3.171, 1.335, 12.178], [4.486, 0.639, 10.006], [3.048, 6.274, 8.629], [5.764, 5.737, 10.016], [3.704, 4.766, 6.163], [3.866, 1.414, 7.674], [3.044, 1.16, 10.587], [7.227, 10.085, 14.626], [5.513, 8.206, 5.549], [7.212, 9.482, 12.093], [8.765, 9.824, 6.481], [5.03, 0.634, 8.491], [2.208, 0.648, 5.725], [4.804, 2.215, 16.224], [5.109, 7.993, 12.582], [5.614, 7.142, 9.163], [7.328, 6.712, 11.817], [8.317, 1.61, 10.072], [8.962, 6.721, 6.673], [6.757, 5.522, 14.564], [8.94, 5.704, 7.952], [10.147, 10.12, 5.637], [2.086, 5.556, 11.607], [7.987, 1.631, 8.468], [7.657, 6.452, 5.702], [0.04, 3.918, 9.11], [5.44, 9.821, 7.599], [5.764, 9.775, 5.992], [8.961, 4.293, 8.749], [9.032, 3.642, 18.436], [6.448, 8.131, 11.701], [0.378, 1.293, 8.865], [3.611, 1.467, 6.073], [2.461, 5.691, 5.56], [3.786, 7.574, 13.447], [8.666, 0.412, 7.671], [9.422, 1.06, 11.124], [1.766, 6.825, 7.807], [0.783, 10.17, 9.312], [6.324, 6.992, 7.746], [8.14, 4.62, 10.155], [8.135, 4.775, 17.685], [6.371, 1.542, 8.541], [6.106, 6.777, 6.141], [8.921, 0.757, 12.64], [8.414, 3.063, 7.819], [5.112, 5.533, 5.737], [2.074, 10.434, 10.254], [1.471, 6.856, 6.198], [6.212, 8.3, 10.104], [9.952, 10.138, 10.458], [4.819, 0.511, 5.397], [1.982, 4.067, 12.223], [8.879, 8.308, 7.078], [2.983, 6.438, 12.64], [3.632, 4.993, 7.784], [3.628, 3.132, 5.751], [0.56, 6.186, 11.533], [0.057, 2.218, 11.22], [7.462, 0.195, 13.188], [4.148, 7.278, 14.96], [1.202, 9.896, 6.143], [1.726, 8.403, 5.664], [6.947, 5.288, 11.044], [1.096, 9.805, 7.748], [4.09, 7.516, 8.827], [7.354, 10.024, 5.665], [6.404, 4.198, 12.171], [6.848, 4.077, 17.056], [0.756, 2.578, 9.761], [10.402, 6.494, 5.931], [4.167, 9.438, 24.169], [9.424, 9.434, 24.181], [5.314, 0.685, 24.603], [3.237, 9.418, 20.374], [1.796, 4.297, 20.937], [0.388, 2.433, 22.785], [9.58, 7.784, 20.866], [5.639, 5.937, 22.784], [5.31, 4.188, 24.598], [9.597, 4.148, 20.795], [4.163, 5.935, 24.169], [8.17, 2.434, 22.598], [5.898, 0.533, 19.055], [1.505, 0.685, 23.067], [4.299, 3.337, 17.318], [0.514, 7.729, 19.428], [1.76, 0.546, 20.884], [8.462, 5.931, 20.581], [0.39, 9.435, 22.786], [8.165, 5.937, 22.598], [1.905, 9.357, 18.871], [9.476, 0.992, 20.061], [4.178, 3.972, 20.196], [1.5, 7.684, 23.063], [5.573, 4.174, 18.643], [2.897, 2.424, 20.537], [5.658, 1.096, 17.097], [2.874, 0.69, 24.542], [0.644, 0.54, 18.909], [0.067, 7.68, 24.596], [3.262, 5.904, 20.406], [5.309, 7.686, 24.6], [9.865, 6.1, 19.037], [7.064, 0.629, 20.926], [8.128, 0.686, 24.56], [5.869, 7.668, 19.076], [4.164, 2.435, 24.171], [4.211, 0.861, 20.165], [2.913, 5.932, 22.58], [6.413, 7.506, 16.883], [1.501, 4.183, 23.064], [2.918, 9.446, 22.581], [2.383, 2.535, 9.939], [5.645, 9.438, 22.79], [8.205, 2.629, 20.461], [0.685, 1.24, 16.979], [2.87, 4.187, 24.537], [9.422, 2.431, 24.181], [0.385, 5.932, 22.781], [4.673, 9.299, 18.731], [8.124, 7.686, 24.554], [6.755, 4.186, 23.08], [0.067, 4.182, 24.599], [8.808, 5.759, 16.556], [2.917, 2.433, 22.58], [1.186, 7.726, 15.46], [2.871, 7.687, 24.532], [9.9, 9.341, 18.872], [8.5, 9.556, 20.43], [7.03, 4.308, 20.983], [9.419, 5.932, 24.18], [4.349, 7.659, 20.595], [8.124, 4.185, 24.554], [8.174, 9.443, 22.599], [0.489, 4.35, 19.207], [0.071, 0.682, 24.601], [7.3, 5.724, 18.833], [6.759, 0.687, 23.084], [1.836, 7.721, 20.949], [5.644, 2.436, 22.79], [6.754, 7.686, 23.081], [0.07, 8.536, 12.854], [4.625, 6.023, 18.695], [2.746, 5.838, 16.452], [6.558, 1.604, 13.02], [7.029, 7.59, 20.798], [1.156, 9.174, 14.337], [0.567, 2.836, 15.816], [2.065, 3.895, 15.132], [5.544, 3.109, 14.977], [0.911, 4.128, 17.258], [2.87, 8.983, 13.469], [2.869, 2.747, 13.536], [1.879, 6.056, 18.94], [1.309, 1.78, 14.12], [10.176, 7.839, 11.079], [7.586, 6.884, 15.511], [0.886, 8.369, 9.78], [1.413, 2.446, 19.224], [7.005, 3.344, 13.82], [6.576, 2.46, 19.228], [7.169, 9.43, 18.94], [5.101, 9.598, 15.659], [3.754, 1.346, 15.385]]}, "structure_after_r2SCAN": {"cell_angstrom": [10.5, 10.5, 30.0], "elements": "O O O Si O Si O Si O O O Si Si O Si O Si O O Si O O O Si Si O O O Si Si O Si O Si O Si O Si O Si O O Si O Si O O O O Si O O O O O O O O O O Si O Si O Si O O O O O Si O Hf Hf O Hf O O O O O O Hf O Hf Hf O Hf O Hf O O O O O Hf Hf Hf O O Hf O Hf O O O O Hf Hf O O O Hf O O O Hf O O Hf O O O Hf O O O O O O Hf O Hf O O O Hf O O Hf O O Hf O O Sr O O Te Te O O O O Te O O Te Te O O Te O O Sr O", "tags": "1110100110100011111010010000001110010101011001001011010100111100100011102221121221221211112211121112121211212121221211222122212121112122121212211111111111111111111111", "positions_angstrom": [[2.699, 5.751, 10.102], [3.274, 1.385, 12.129], [4.517, 0.616, 10.002], [3.048, 6.274, 8.629], [5.794, 5.899, 10.055], [3.704, 4.766, 6.163], [3.866, 1.414, 7.674], [3.092, 1.187, 10.555], [7.279, 10.128, 14.461], [5.513, 8.206, 5.549], [7.158, 9.846, 11.912], [8.765, 9.824, 6.481], [5.03, 0.634, 8.491], [2.208, 0.648, 5.725], [5.196, 2.716, 16.19], [5.107, 8.251, 12.226], [5.628, 7.249, 9.135], [7.418, 7.011, 11.683], [8.36, 1.658, 10.061], [8.962, 6.721, 6.673], [6.97, 6.024, 14.326], [8.94, 5.704, 7.952], [10.147, 10.12, 5.637], [2.242, 5.685, 11.637], [7.987, 1.631, 8.468], [7.657, 6.452, 5.702], [0.04, 3.918, 9.11], [5.44, 9.821, 7.599], [5.764, 9.775, 5.992], [8.961, 4.293, 8.749], [9.762, 4.336, 17.875], [6.515, 8.434, 11.499], [0.424, 1.308, 8.848], [3.611, 1.467, 6.073], [2.461, 5.691, 5.56], [3.886, 7.894, 13.223], [8.666, 0.412, 7.671], [9.485, 1.123, 11.094], [1.766, 6.825, 7.807], [0.82, 10.184, 9.313], [6.324, 6.992, 7.746], [8.178, 4.73, 10.161], [8.803, 5.418, 17.113], [6.371, 1.542, 8.541], [6.106, 6.777, 6.141], [8.997, 0.902, 12.623], [8.414, 3.063, 7.819], [5.112, 5.533, 5.737], [2.105, 10.473, 10.254], [1.471, 6.856, 6.198], [6.31, 8.492, 9.896], [9.994, 10.175, 10.468], [4.819, 0.511, 5.397], [2.234, 4.149, 12.123], [8.879, 8.308, 7.078], [3.18, 6.558, 12.64], [3.632, 4.993, 7.784], [3.628, 3.132, 5.751], [0.708, 6.283, 11.688], [0.144, 2.254, 11.192], [7.5, 0.449, 13.128], [4.386, 7.823, 14.72], [1.202, 9.896, 6.143], [1.726, 8.403, 5.664], [7.033, 5.519, 11.021], [1.096, 9.805, 7.748], [4.09, 7.516, 8.827], [7.354, 10.024, 5.665], [6.522, 4.478, 12.199], [7.428, 4.709, 16.698], [0.812, 2.602, 9.722], [10.402, 6.494, 5.931], [5.015, 10.103, 23.553], [10.272, 10.098, 23.565], [6.162, 1.35, 23.987], [4.048, 10.088, 19.787], [2.613, 4.96, 20.324], [1.236, 3.098, 22.168], [10.462, 8.432, 20.222], [6.488, 6.602, 22.168], [6.158, 4.853, 23.982], [10.405, 4.839, 20.219], [5.011, 6.6, 23.552], [9.018, 3.098, 21.982], [6.741, 1.122, 18.531], [2.353, 1.35, 22.45], [4.915, 3.691, 17.508], [1.374, 8.402, 18.693], [2.615, 1.234, 20.281], [9.359, 6.656, 19.967], [1.239, 10.1, 22.17], [9.013, 6.602, 21.981], [2.748, 10.064, 18.237], [10.334, 1.632, 19.564], [5.062, 4.708, 19.997], [2.348, 8.349, 22.446], [6.521, 4.797, 18.557], [3.793, 3.105, 19.863], [6.379, 1.668, 16.626], [3.722, 1.355, 23.926], [1.448, 1.218, 18.36], [0.915, 8.344, 23.98], [4.064, 6.592, 19.864], [6.158, 8.35, 23.984], [10.698, 6.776, 18.399], [7.922, 1.226, 20.355], [8.976, 1.35, 23.944], [6.667, 8.283, 18.55], [5.012, 3.1, 23.555], [5.076, 1.481, 19.653], [3.761, 6.597, 21.963], [6.925, 8.034, 16.417], [2.349, 4.848, 22.448], [3.767, 10.111, 21.965], [2.441, 2.56, 9.891], [6.493, 10.103, 22.173], [9.119, 3.242, 19.863], [1.056, 1.979, 16.561], [3.718, 4.851, 23.921], [10.27, 3.096, 23.565], [1.233, 6.597, 22.165], [5.468, 9.919, 18.172], [8.973, 8.351, 23.938], [7.603, 4.851, 22.464], [0.915, 4.847, 23.982], [9.34, 6.353, 15.894], [3.765, 3.098, 21.964], [1.501, 8.501, 15.608], [3.719, 8.352, 23.916], [10.72, 10.023, 18.288], [9.337, 10.169, 19.834], [7.808, 4.95, 20.302], [10.267, 6.596, 23.564], [5.181, 8.336, 20.058], [8.972, 4.849, 23.938], [9.022, 10.108, 21.982], [1.295, 5.03, 18.637], [0.919, 1.347, 23.985], [8.128, 6.451, 18.296], [7.607, 1.351, 22.467], [2.648, 8.394, 20.295], [6.492, 3.1, 22.174], [7.602, 8.351, 22.465], [0.11, 8.603, 12.956], [5.462, 6.575, 18.272], [3.834, 5.963, 16.132], [6.72, 1.938, 13.245], [7.896, 8.259, 20.246], [1.284, 9.606, 14.163], [1.03, 3.496, 15.372], [2.686, 4.291, 14.721], [5.63, 3.782, 14.928], [1.596, 4.816, 16.71], [2.815, 9.152, 13.123], [3.29, 2.974, 13.296], [2.723, 6.679, 18.334], [1.705, 2.172, 13.991], [10.281, 7.891, 11.16], [7.973, 7.451, 14.966], [0.961, 8.405, 9.834], [2.237, 3.122, 18.634], [7.182, 3.794, 13.865], [7.5, 2.999, 18.689], [7.992, 10.015, 18.358], [5.181, 10.053, 15.617], [4.03, 1.835, 15.549]]}, "run_times": ["melt and quench of 2 cells with the learned potential PET-MAD, 64 runs (166 atoms): 2,461 to 4,590 s each on 4 vCPUs (AMD EPYC, Intel Xeon).", "r²SCAN relaxation, 128 runs (166 atoms): 135 to 1,340 s each on 16 vCPUs (AMD EPYC, Intel Xeon).", "HSE06 single point, 3 runs (166 atoms): 553 to 999 s each on 16 vCPUs (AMD EPYC, Intel Xeon)."]}